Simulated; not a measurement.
{"formula": "MgHf2Zr3N6", "space_group": "C2/m", "property": "plasma frequency and Fermi velocity", "method": {"name": "r²SCAN", "program": "The DFT code and BoltzTraP2 26.3.1", "known_error": "In our tests on 28 metals, its plasma frequencies missed the measured ones by 13% in the median and were mostly too high, most of all in the magnets Fe and FeSn, at 1.7 and 2.6 times the measured."}, "notes": ["BoltzTraP2 interpolated the bands from 1233 irreducible k-points. The sums over the Fermi surface are at 300 K, without spin–orbit coupling. The plasma frequency is Drude's, unscreened. All electrons are taken to have one mean free path λ, which isn't calculated. Correlations that make electrons heavier are left out."], "values": {"plasma_frequency_eV": 5.54, "rms_fermi_velocity_1e5_m_per_s": 7.44, "resistivity_times_mean_free_path_1e-16_ohm_m2": 12.6, "lowest_plasma_frequency_eV": 4.68, "highest_plasma_frequency_eV": 6.02, "resistivity_times_mean_free_path_along_best_axis_1e-16_ohm_m2": 11.0, "resistivity_times_mean_free_path_along_worst_axis_1e-16_ohm_m2": 16.4}, "structure": {"cell": {"a": 5.537, "b": 9.6, "c": 5.567, "beta": 109.4}, "sites": [["Mg", "2a", 0, 0, 0], ["Hf", "4g", 0, 0.3342, 0], ["Zr", "2d", 0, 0.5, 0.5], ["Zr", "4h", 0, 0.1623, 0.5], ["N", "4i", 0.2514, 0, 0.7628], ["N", "8j", 0.2473, 0.1663, 0.2439]], "relaxed_in": "r²SCAN", "starting_structure": "a calculated one from the Alexandria database"}, "ground_state": {"method": "r²SCAN", "program": "dft", "energy_above_hull_meV_per_atom": 25, "magnetic_order": "none"}, "notes_on_the_results": {"notes": ["The plasma frequency is 6.02 eV at 4° from [101], 5.82 along b and 4.68 at 4° from [10−1], with a root mean square of 5.54. On their own k-mesh, these sums have 0.25 states per eV and atom at the Fermi level.", "The resistivity times λ is 11.0 × 10⁻¹⁶ Ω m² along [101], 11.7 along b and 16.4 along [10−1], with a harmonic mean of 12.6."]}, "run_times": {"this_property": ["r²SCAN single point with band energies, 5 runs (12 atoms, 288 k-points): from 10 s (bands at 159 k-points) to 23 s (bands at 1,233 k-points) on 16 vCPUs (AMD EPYC), summing to 87 s.", "BoltzTraP2, band interpolation and Boltzmann transport, 3 runs (12 atoms, 5 bands): from 7 s (159 irreducible k-points) to 11 s (1,233 irreducible k-points) on 4 vCPUs (AMD EPYC), summing to 25 s.", "Together these used 25 vCPU-minutes."]}}